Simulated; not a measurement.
{"formula": "LaRhO3", "space_group": "Pnma", "property": "point defect", "of": {"defect": "La on Rh's site"}, "method": {"name": "HSE06 supercell at one k-point, with the atoms held where r²SCAN left them after a search in PBEsol, and corrected for its size", "program": "VASP 6.6.1, with our DFT code for the band gap and the permittivities, and pydefect 0.10.1 for the correction", "known_error": "This sort of defect wasn't checked systematically, but donors' levels deeper than 0.1 eV were 0.3 eV from measured ones on average, and anion vacancies' 0.5 eV; it binds localised holes less deeply than our study in r²SCAN, by up to 2 eV in the widest gaps."}, "notes": ["Charges from +2 to −2 were calculated, in a supercell of 80 atoms whose images lie 11.0 Å apart. There, at one mean-value k-point, away from Γ, VASP relaxed 15 defect structures with PBEsol, and then, with r²SCAN, the best at each charge that the defect held. A relaxation stops, often at its first step in the second functional, once it is predicted to gain under 4 meV more in the first or 8 meV in the second, and that gain is counted. One that runs out of steps may have up to 50 meV left. The size correction (after Kumagai and Oba) uses a static permittivity of 21 to 22 by axis.", "Where La has a partly filled d or f shell, its levels are less sure, since its structures and spins come from semilocal functionals, and a hybrid too can misplace such a shell.", "An electron that might trap itself beside it wasn't sought. Only the nearest neighbours are listed, so longer bonds may be left out."], "caution": "The crystal's structure or ground state is in some doubt; see the notes after the results.", "values": {"host_band_gap_eV": 2.13, "stable_charges": [1, 0], "transition_levels": [{"charges": "+1/0", "above_valence_band_eV": 0.41, "below_conduction_band_eV": 1.72}]}, "structure": {"cell": {"a": 5.751, "b": 7.904, "c": 5.516}, "sites": [["La", "4c", 0.0616, 0.25, 0.4843], ["Rh", "4a", 0, 0, 0], ["O", "4c", 0.4759, 0.25, 0.5966], ["O", "8d", 0.2004, 0.5493, 0.6951]], "relaxed_in": "r²SCAN", "starting_structure": "a measured one from the Crystallography Open Database"}, "ground_state": {"method": "r²SCAN", "program": "our DFT code", "energy_above_hull_meV_per_atom": 0, "magnetic_order": "none"}, "notes_on_the_results": {"notes": ["VASP then ran HSE06 on two of the defect's structures and on the perfect cell, with the atoms held. Those are the states that were stable in r²SCAN or might become so, with any other spin that lay lowest in PBEsol but that neither of the two could hold, and the hybrid hasn't tested any other charge. The valence-band top is the perfect cell's highest level, moved by r²SCAN's step from its k-point to the true top, and the gap of 2.1 eV is HSE06's by our DFT code.", "As the Fermi level rises through the gap, the defect's charge goes from +1 to 0. (+1/0) lies 0.41 eV above the valence-band top and 1.72 eV below the conduction-band bottom. No negative state was found to be stable in the gap.", "Counting from the valence-band top, the study from r²SCAN's energies, in the same gap, has (+1/0) at 0.29 eV. That study's energy at a charge of +1 isn't plain r²SCAN's, whose self-interaction tends to spread a carrier. The trapped hole's energy is taken from its orbital, as calculated in the same structure without that carrier.", "At a charge of 0, it has 6 O at 2.26 Å, where Rh had 6 O at 2.07 Å. At a charge of +1, with one unpaired electron and 57% of the atoms' spin on one Rh, it has 6 O at 2.26 Å, where Rh had 6 O at 2.07 Å.", "The remaining notes are on the crystal's structure and ground state.", "Learned potentials relaxed some other structures of this formula and put them higher, and DFT didn't calculate them, so one may still be lower.", "In our tests on compounds of Rh, Ir, Pd, Pt or Au with oxygen or a halogen, so narrow a gap in r²SCAN was typically 45 to 65% narrower than HSE06's, which may itself be too wide."]}, "run_times": {"this_property": ["Our DFT code, r²SCAN single point (20 atoms, 36 k-points): 9 s on 4 vCPUs (AMD EPYC).", "Our DFT code, HSE06 single point with band energies (20 atoms, 64 k-points, bands at 1 k-point): 3.4 min on 16 vCPUs (AMD EPYC).", "Our DFT code, r²SCAN single point with band energies (20 atoms, 90 k-points, bands at 4 k-points): 16 s on 4 vCPUs (AMD EPYC).", "Our DFT code, r²SCAN DFPT Γ-point phonons, permittivity and Born charges with their ground state (20 atoms, 96 k-points, further k-points of its own for the field's response): 2.0 min on 16 vCPUs (AMD EPYC).", "pydefect, finite-size charge corrections, 15 runs: 2 to 4 s each on 4 vCPUs (AMD EPYC), summing to 37 s.", "Its runs, timed or not, include those on the perfect crystal, and the semilocal search for the defect's structures."]}}